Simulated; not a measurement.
{"formula": "Li2CuBrCl2", "space_group": "Cmc2_1", "property": "spin–orbit splittings at the band edges", "method": {"name": "r²SCAN with spin–orbit coupling", "program": "dft", "known_error": "In our tests on 11 semiconductors with no atom heavier than tellurium, r²SCAN's split-off energies were typically 5% under the measured ones (in Carrier and Wei, arXiv:cond-mat/0403409), while its gaps are usually too narrow, and its spin splittings have had only one test against measurement (Sakano et al., arXiv:1205.3005)."}, "notes": ["The bands, and so the gap, were made self-consistent with spin–orbit coupling, with no atom moved.", "Coordinates of k are in the reciprocal axes of the conventional cell.", "The remaining notes are on the crystal's structure and ground state.", "r²SCAN binds monovalent Cu in halides too weakly against divalent Cu and the metal, by 0.3 to 0.5 eV for each Cu atom in our tests against measurement. So it makes the real CuCl, CuBr and CuI unstable, and halides with less Cu too stable.", "r²SCAN puts Cu's and Ag's filled d levels too high, so such a compound's gap is typically 1 to 2 eV too narrow, and can close."], "values": {"r²SCAN_gap_without_the_coupling_eV": 2.81, "r²SCAN_gap_with_the_coupling_eV": 2.78, "valence_top_at": "near k = (0, 0.56, 0)", "conduction_bottom_at": "Γ", "valence_spin_splitting_meV": 10, "conduction_spin_splitting_meV": 0, "conduction_spin_splitting_coefficient_α_eV_Å": "under 0.05"}, "structure": {"cell": {"a": 11.683, "b": 6.802, "c": 6.432}, "sites": [["Li", "8b", 0.1739, 0.1594, 0], ["Cu", "4a", 0, 0.3186, 0.48], ["Br", "4a", 0, 0.3367, 0.861], ["Cl", "8b", 0.1668, 0.165, 0.3681]], "relaxed_in": "r²SCAN", "starting_structure": "a calculated one from the Alexandria database"}, "ground_state": {"method": "r²SCAN", "program": "dft", "energy_above_hull_meV_per_atom": 40, "magnetic_order": "none"}, "notes_on_the_results": {"notes": ["Without the coupling, neither edge is a threefold level that lies clear of the other bands, so no split-off energy is given.", "Spins at the valence edge: the band's two branches lie 9.6 meV apart. The edge is a valley away from the k-points at which time reversal makes them meet, so it has no linear coefficient. Of such points the band comes nearest to the edge at the zone-boundary point k = (0.5, 0.5, 0), 7.1 meV lower, near which its branches part by 2αk, with α of 0.07 eV Å along [1 2 0] and next to nothing across it.", "Spins at the conduction edge: the band's two branches lie within 1 meV of each other. Near Γ they have no splitting that is linear in k, or one with a coefficient under 0.05 eV Å. The fit gives about 0.018, which is too small to be resolved here."]}, "run_times": {"this_property": ["r²SCAN+SOC single point with band energies (12 atoms, 36 k-points, with a search for the band edges over many further k-points): 47 s on 16 vCPUs (Intel Xeon)."]}}